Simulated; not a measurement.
{"formula": "LiSrAlF6", "space_group": "P-31c", "property": "relaxed structure and ground state", "method": {"name": "BEEF-vdW", "program": "VASP 6.6.1", "in_general": "The crystal is relaxed with density functional theory in VASP, a plane-wave PAW code, using BEEF-vdW, a nonlocal van der Waals functional that was trained on molecules, solids and surfaces, with spin. DFT starts from a learned potential's guess (PET-MAD or PET-OMat) where that lies near the starting structure, and from the starting structure too where the guess goes far. A few collinear magnetic orders are tried wherever a moment survives, and the relaxation keeps the starting symmetry unless such an order lowers it. All this is at 0 K, for perfectly ordered crystals, without zero-point energy, spin–orbit coupling or a Hubbard U. VASP gives the energies, forces and stresses, and our own optimiser moves the atoms and the cell, with the stress corrected for the finite cutoff."}, "values": {"volume_Å3_per_atom": 13.49, "density_g_per_cm3": 3.22, "formation_energy_eV_per_atom": -3.728, "band_gap_eV": 7.45, "least_direct_gap_eV": 7.48, "magnetic_order": "none"}, "structure": {"cell": {"a": 5.194, "c": 10.39}, "sites": [["Li", "2c", "1/3", "2/3", 0.25], ["Sr", "2b", 0, 0, 0], ["Al", "2d", "2/3", "1/3", 0.25], ["F", "12i", 0.0319, 0.3879, 0.6487]], "relaxed_in": "BEEF-vdW", "starting_structure": "a calculated one from the Materials Project", "before_relaxation": {"space_group": "P-31c", "cell": {"a": 5.04, "c": 10.247}, "sites": [["Li", "2c", "1/3", "2/3", 0.25], ["Sr", "2b", 0, 0, 0], ["Al", "2d", "2/3", "1/3", 0.25], ["F", "12i", 0.0279, 0.3861, 0.649]]}}, "notes_on_the_results": {"notes": ["Relaxed LiSrAlF₆: space group P-31c, 18 atoms in the primitive cell, 13.49 Å³ per atom, 3.22 g/cm³", "Neighbours: Li has 6 F at 2.06 Å [LiF₆ octahedron, angles 74 to 96°]. Sr has 6 F at 2.48 Å [SrF₆ octahedron, angles 85 to 95°]. Al has 6 F at 1.84 Å [AlF₆ octahedron, angles 85 to 94°]. F has 1 Al at 1.84 Å, 1 Li at 2.06 Å and 1 Sr at 2.48 Å. The shortest Li–Al distance is 3.00 Å, Li–Sr 3.97 Å and Sr–Al 3.97 Å.", "Formation energy: −3.728 eV per atom, from bcc Li (space group Im-3m), fcc Sr (space group Fm-3m), fcc Al (space group Fm-3m) and F₂ molecules.", "Magnetism: no moments survive from a start with parallel spins.", "Band gap (BEEF-vdW): 7.45 eV, indirect, from a point near k = (0.23, 0.19, 0.36) to Γ. The least direct gap is 7.48 eV, at Γ. Here k is in the reciprocal axes of the conventional cell."]}, "run_times": {"this_calculation": ["VASP, BEEF-vdW single point, 2 runs (18 atoms): 57 s (108 k-points) and 2.3 min (32 k-points, spin-polarised, light settings) on 32 vCPUs.", "The learned potential PET-OMat, finite-difference Hessian to precondition DFT's relaxation (18 atoms): 8 s on 4 vCPUs (Intel Xeon).", "VASP, BEEF-vdW relaxation (18 atoms, 32 k-points, 3 steps): 71 s on 32 vCPUs (Intel Xeon).", "VASP, BEEF-vdW single point with band energies (18 atoms, 48 k-points, bands at 63 k-points): 2.4 min on 32 vCPUs (Intel Xeon).", "Together these used 3.7 vCPU-hours."]}}